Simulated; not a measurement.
{"formula": "K3Np2O7", "space_group": "P-1", "property": "Mössbauer parameters", "of": {"nucleus": "237Np"}, "method": {"name": "r²SCAN", "program": "dft", "known_error": "In our tests its isomer shifts missed 6 measured ones by 6 mm/s on average, of a range of 92."}, "notes": ["The parameters are for atoms at rest. They are calculated with harder PAW data than usual. Velocities are for the γ ray of 59.54 keV. They are calculated without the U, on the structure and in the magnetic order that r²SCAN+U gave. The coupling is eQVzz, for the ground level's tabulated quadrupole moment Q of +3886 mb (Stone, IAEA, INDC(NDS)-0833, 2021). A site's number counts its element's sites in the structure's order.", "The isomer shift is against NpAl₂, from the density at the nucleus by a straight line that is fitted to the measured shifts of 6 sites. So few sites, of which only one is in a metal, make the known error itself unsure. The one of Np(VI) was missed by 16 mm/s when it was left out of the fit. We haven't compared this nucleus's calculated couplings with measured ones.", "Spin–orbit coupling is left out, which can move the gradients at and beside Np. In our tests it moved some heavy elements' by next to nothing, and Bi's in Bi₂Se₃ by over half.", "The gradients are those of the magnetic state, whose order, uneven filling of the orbitals or slight distortion can give a site a gradient or an asymmetry that the structure's symmetry forbids.", "The line was fitted to shifts from −57 to +35 mm/s, so one outside that range may be further off.", "The remaining notes are on the crystal's structure and ground state.", "The ground state's moments on neptunium are the spins alone, without the orbital moments that spin–orbit coupling brings. The real moments on neptunium, and their order, may be quite different, or they may vanish.", "With spin–orbit coupling a gap in r²SCAN+U is usually too narrow, so it needn't be nearer the real one than the gap without.", "r²SCAN+U can choose the wrong magnetic order, or give one to a crystal that really has none.", "With a U, an order of the f orbitals can distort a crystal far more than it really does."], "caution": "The crystal's structure or ground state is in some doubt; see the notes after the results.", "structure": {"cell": {"a": 6.091, "b": 6.093, "c": 11.276, "alpha": 89.87, "beta": 74.49, "gamma": 89.97}, "sites": [["K", "2i", 0.0592, 0.2487, 0.3793], ["K", "2i", 0.2506, 0.2504, 0], ["K", "2i", 0.438, 0.2491, 0.6204], ["Np", "2i", 0.1526, 0.7503, 0.1946], ["Np", "2i", 0.3484, 0.7496, 0.8035], ["O", "2i", 0.0574, 0.7543, 0.371], ["O", "2i", 0.1042, 0.9897, 0.8106], ["O", "2i", 0.1065, 0.5102, 0.8096], ["O", "2i", 0.2518, 0.7471, 0.0085], ["O", "2i", 0.4117, 0.4907, 0.194], ["O", "2i", 0.414, 0.0115, 0.1927], ["O", "2i", 0.4339, 0.7511, 0.6232]], "relaxed_in": "r²SCAN+U (U = 1 eV on Np)", "starting_structure": "a calculated one from the Alexandria database"}, "values": {"sites": {"Np1": {"isomer_shift_mm_per_s": -35, "quadrupole_coupling_mm_per_s": null}, "Np2": {"isomer_shift_mm_per_s": -59, "quadrupole_coupling_mm_per_s": null}}, "mean_isomer_shift_mm_per_s": -47}, "ground_state": {"method": "r²SCAN+U", "program": "dft", "energy_above_hull_meV_per_atom": 32, "magnetic_order": "antiferromagnetic"}, "notes_on_the_results": {"notes": ["At Np1 the calculation gives a quadrupole coupling eQVzz of +48.98 mm/s, from Vzz = +25.0 towards a neighbouring O and η = 0.11, with Vzz in 10²¹ V/m².", "At Np2 the calculation gives a quadrupole coupling eQVzz of +28.88 mm/s, from Vzz = +14.8 towards a neighbouring O and η = 0.13, with Vzz in 10²¹ V/m².", "No quadrupole coupling is given as a value, since the f shell may be partly filled, and this calculation can't be relied on for which of its orbitals are filled.", "No hyperfine field is given, since at Np it usually comes mostly from the 5f electrons' orbital moment, which needs spin–orbit coupling.", "The remaining notes are on the crystal's structure and ground state.", "The crystal's structure is within 0.1 Å of space group Cmcm.", "The crystal's relaxation began in space group I4/mmm with 12 atoms in the primitive cell, and didn't keep that symmetry.", "The electrons with a U may settle in several states, and this is the lowest that a search found in this cell."]}, "run_times": {"this_property": ["r²SCAN single point, 2 runs (24 atoms, spin-polarised): 35 s (24 k-points) and 97 s (96 k-points) on 16 vCPUs (AMD EPYC).", "r²SCAN single point with electric field gradients (24 atoms, 96 k-points, spin-polarised, 800 eV cutoff): 4.1 min on 16 vCPUs (AMD EPYC).", "Together these used 1.7 vCPU-hours."]}}